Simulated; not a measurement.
{"formula": "Rb2CaMnF6", "space_group": "Fm-3m", "property": "band gap", "method": {"name": "HSE06, without phonons or spin–orbit coupling", "program": "dft"}, "notes": ["The least direct gap is taken within one spin.", "Excitations within a partly filled d shell can absorb light far below this gap.", "The remaining notes are on the crystal's structure and ground state.", "r²SCAN+U can choose the wrong magnetic order, or give one to a crystal that really has none."], "caution": "The crystal's structure or ground state is in some doubt; see the notes after the results.", "structure": {"cell": {"a": 8.684}, "sites": [["Rb", "8c", 0.25, 0.25, 0.25], ["Ca", "4a", 0, 0, 0], ["Mn", "4b", 0.5, 0.5, 0.5], ["F", "24e", 0.2564, 0, 0]], "relaxed_in": "r²SCAN+U (U = 1.7 eV on Mn)", "starting_structure": "a calculated one from the Alexandria database"}, "values": {"band_gap_eV": 5.25, "gap_type": "indirect", "valence_top_at": "L", "conduction_bottom_at": "Γ", "least_direct_gap_eV": 5.41, "least_direct_gap_at": "Γ", "sizes_of_the_largest_moments_within_atomic_spheres_μB": {"Mn": 4.28}}, "ground_state": {"method": "r²SCAN+U", "program": "dft", "energy_above_hull_meV_per_atom": 0, "band_gap_eV": 4.21, "magnetic_order": "ferromagnetic", "kind_of_order_is_decided_in_this_method": false}, "notes_on_the_results": {"notes": ["Both edges belong to the majority spin.", "The remaining notes are on the crystal's structure and ground state.", "The magnetic order is undecided, since the lowest states are too close to rank with confidence.", "The gap depends on the order: in r²SCAN+U and on the same k-points, another state, with opposed spins and no net moment, has a gap that is 0.22 eV wider."], "on_the_method": {"known_error": "We have no test on such salts of divalent manganese, and in our tests on ten ionic halides without moments, to which it gave 4 to 6 eV, HSE06 was 1.1 to 2.6 eV narrower than the measured band gap."}}, "run_times": {"this_property": ["HSE06 single point with band energies (10 atoms, 3×3×3 k-mesh, bands at 3 k-points, spin-polarised): 12 s on 16 vCPUs (AMD EPYC)."]}}